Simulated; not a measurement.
{"formula": "Ca2Ga2O5", "space_group": "Ima2", "property": "surface energy and band edges", "of": {"face": "(0 1 1)", "terminations": ["2 O, with Ga at 0.30 Å and Ga2O2 at 0.40 Å beneath it as cut", "Ca2O, with Ca2O2 at 0.16 Å beneath it as cut"]}, "method": {"name": "r²SCAN on a slab", "program": "dft"}, "notes": ["The cut breaks 17.8 Ca–O (2.31 to 2.52 Å) and 5.3 Ga–O (1.88 to 1.95 Å) bonds per nm², for the two new faces together.", "The slab's two sides differ, so its energy and stress are their means, and any pair of numbers is in the order of the terminations.", "The slab is bare and stoichiometric. A learned potential (PET-OMat) chose its cut.", "The remaining notes are on the crystal's structure and ground state.", "The gap in r²SCAN is typically 20 to 30% too narrow, by our tests."], "caution": "Some of these results are doubtful; see the notes after them.", "structure": {"cell": {"a": 14.581, "b": 5.57, "c": 5.351}, "sites": [["Ca", "8c", 0.1071, 0.0276, 0], ["Ga", "4a", 0, 0, 0.4884], ["Ga", "4b", 0.25, 0.5706, 0.0354], ["O", "4b", 0.25, 0.6238, 0.3855], ["O", "8c", 0.0142, 0.7458, 0.2401], ["O", "8c", 0.1411, 0.0702, 0.4581]], "relaxed_in": "r²SCAN", "starting_structure": "a calculated one from the Materials Project", "slab": {"atoms": 90, "thickness_A": 19.3, "surface_cell": {"a": 7.72, "b": 8.25, "gamma": 117.9}}}, "values": {"mean_surface_energy_J_per_m2": null, "ionisation_energy_eV": null, "electron_affinity_eV": null}, "ground_state": {"method": "r²SCAN", "program": "dft", "energy_above_hull_meV_per_atom": 9, "magnetic_order": "none"}, "notes_on_the_results": {"notes": ["As cut, the slab has an electric field inside, from a polar cut or from charge that passes between its sides, and it wasn't relaxed. Another termination of this face needn't have one. Such a field tilts a slab's levels, and makes its energy depend on its thickness. So its figures are unreliable, and none is given as a value."], "on_the_method": {"known_error": "None applies, since it gives no value."}}, "run_times": {"this_property": ["The learned potential PET-OMat, first guess at the structure, which DFT may not use (18 atoms): 9 s on 4 vCPUs (Intel Xeon).", "The learned potential PET-OMat, screening and relaxations of candidate slabs, 4 runs (at most 128 atoms): from 1.7 min (1 face) to 6.5 min (12 faces) on 16 vCPUs, summing to 13 min.", "r²SCAN relaxation in a fixed cell, 6 runs (cell with vacuum): from 3.9 min (72 atoms, 4 k-points, 8 steps) to 67 min (108 atoms, 4 k-points, 22 steps) on 16 vCPUs, summing to 1.9 h.", "r²SCAN single point, 20 runs: from 20 s (36 atoms, 42 k-points) to 25 min (108 atoms, 42 k-points, cell with vacuum) on 16 vCPUs, summing to 1.9 h.", "r²SCAN single point, 6 runs: from 18 s (18 atoms, 63 k-points) to 2.6 min (72 atoms, 3 k-points, cell with vacuum) on 4 vCPUs (AMD EPYC), summing to 6.7 min.", "r²SCAN single point, 2 runs (180 atoms, 28 k-points, cell with vacuum): 38 min each on 32 vCPUs (AMD EPYC).", "r²SCAN single point with band energies, 3 runs (108 atoms, cell with vacuum): from 7.4 min (8 k-points, bands at 18 k-points) to 12 min (6 k-points, bands at 17 k-points) on 16 vCPUs (AMD EPYC), summing to 27 min.", "r²SCAN single point with band energies, 2 runs (18 atoms, 32 k-points, bands at 1 k-point): 7 to 9 s each on 4 vCPUs (AMD EPYC).", "HSE06 single point, 4 runs: from 28 s (18 atoms, 32 k-points) to 44 min (72 atoms, 4 k-points, cell with vacuum) on 16 vCPUs, summing to 92 min.", "Together these used 137 vCPU-hours.", "These runs were for 7 cuts of its faces together."]}}